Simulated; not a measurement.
{"formula": "BaMnUO6", "space_group": "P312", "property": "magnetocrystalline anisotropy and orbital moments", "method": {"name": "r²SCAN with spin–orbit coupling, in the projected form, self-consistently", "program": "dft", "known_error": "On insulators with first-row d³ or high-spin d⁵ ions in our tests, it missed the measured anisotropy by up to 0.35 meV per magnetic atom. On eight of those in the DFT code, second variation missed by up to 0.13 meV, which was half of that crystal's measured value, and gave the wrong sign for one with a tiny anisotropy. r²SCAN has no unique form for spins that can tilt. On 60 random magnets with small cells, in the DFT code but with older PAW data and coarser k-meshes, the spin–orbit part in its multicollinear form, which we trust less, differed from the projected form's by a median of 21%, and had the other sign for 6."}, "notes": ["These values belong to the calculated collinear order, which may well not be the real one, and another order would have others.", "The anisotropy field is 2K/M, the magnetic hardness is √(K/μ₀M²), and the bound on the energy product is for a coercivity as large as that field.", "None of the insulators with first-row d³ or high-spin d⁵ ions that we set against measurement had a measured anisotropy over 0.3 meV per magnetic atom. Where the calculated one was larger, PBE and r²SCAN have differed by as much as a factor of two or three.", "The anisotropy is for 0 K, and includes the dipolar energy.", "The remaining notes are on the crystal's structure and ground state.", "In our tests on oxides, the gap in r²SCAN with a U missed measured ones by 0.5 eV on average, and was about as often too wide as too narrow.", "With spin–orbit coupling a gap in r²SCAN+U is usually too narrow, so it needn't be nearer the real one than the gap without.", "r²SCAN+U can choose the wrong magnetic order, or give one to a crystal that really has none."], "caution": "Some of these results are doubtful; see the notes after them.", "values": {"anisotropy_constant_MJ_per_m3": 0.41, "anisotropy_energy_meV_per_magnetic_atom": 0.37, "easy_axis": "c", "direction_is_clear_of_the_known_error": true, "anisotropy_field_T": 4.2, "magnetic_hardness_parameter": 2.93, "bound_on_the_energy_product_kJ_per_m3": 12, "spin_magnetisation_T": 0.25}, "structure": {"cell": {"a": 5.351, "c": 5.737}, "sites": [["Ba", "1a", 0, 0, 0], ["Mn", "1d", "1/3", "2/3", 0.5], ["U", "1f", "2/3", "1/3", 0.5], ["O", "6l", 0.0229, 0.3901, 0.689]], "relaxed_in": "r²SCAN+U (U = 1.7 eV on Mn and 1 eV on uranium)", "starting_structure": "a calculated one from the Alexandria database"}, "ground_state": {"method": "r²SCAN+U", "program": "dft", "energy_above_hull_meV_per_atom": 57, "magnetic_order": "ferromagnetic", "kind_of_order_is_decided_in_this_method": false}, "notes_on_the_results": {"notes": ["The anisotropy is from self-consistent runs with spin–orbit coupling, which is too strong in a 5f shell for second variation. In r²SCAN, without the coupling, the spin moments within atomic spheres are Mn 2.49, U 0.04 μB. This calculation leaves out the U, so its moments and gap differ from the ground state's. Without spin–orbit coupling, and on a rough k-mesh, the gap is about 2.0 eV. With the coupling, the narrowest in the self-consistent runs is 1.71 eV.", "The easy axis is c. Spins at right angles to it, along [1 −1 0], cost 0.366 meV per magnetic atom more, so K = 0.41 MJ/m³.", "None of our tests against measurement had a 5f shell with so small a moment, or none.", "The dipolar part is summed over the spin density of the run without spin–orbit coupling. It leaves out each atom's field on itself, taking an atom to be all the points that lie nearest to it. With touching spheres as the atoms, it would be −0.003 meV per magnetic atom, in place of −0.005.", "In its projected form, r²SCAN sees the spin density only along the direction that is being tested, so a tilt of the spins away from that direction has no exchange field.", "The finest k-mesh has 294 points, with a smearing of 0.05 eV. The directions are compared by their free energies at that smearing. The PAW data and the cutoff, of 594 eV, are the defaults of the DFT code.", "The remaining notes are on the crystal's structure and ground state.", "The magnetic order is undecided, since the lowest states are too close to rank with confidence.", "The gap depends on the order: in r²SCAN+U and on the same k-points, another state, with opposed spins and no net moment, has a gap that is 0.08 eV wider."]}, "run_times": {"this_property": ["r²SCAN single point (9 atoms, 81 k-points, spin-polarised): 12 s on 8 vCPUs (Intel Xeon).", "NumPy and SciPy, dipolar sum over the spin density: 5 s on 8 vCPUs (Intel Xeon).", "r²SCAN+SOC single point, 4 runs (9 atoms, non-collinear): from 29 s (81 k-points) to 1.9 min (294 k-points) on 8 vCPUs (Intel Xeon), summing to 3.8 min.", "Together these used 33 vCPU-minutes."]}}